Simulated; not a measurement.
{"formula": "SrCaTeSe", "space_group": "R3m", "property": "Raman spectrum", "method": {"name": "harmonic modes at Γ, from force constants by displacements in r²SCAN+rVV10, and Born charges and Raman tensors by perturbation theory in r²SCAN, with Placzek's formula for a powder's areas at 532 nm and 300 K, off resonance", "program": "The DFT code, with our own scripts for the modes, their symmetries and their areas", "known_error": "In our tests on 40 insulators, half of 110 measured Raman lines were met within 1.4%, and nine in ten within 7%; the line of largest area was the one that is measured strongest in 8 of 10 crystals (whose spectra we took from memory), and no efficiency was set against a measured one."}, "notes": ["Strongest means of largest area. Widths aren't calculated, and a narrow line may stand taller.", "Only a few kinds of bond are examined in naming a mode's motion, so it may also stretch others.", "Stability away from Γ wasn't calculated.", "The values leave out spin–orbit coupling.", "The remaining notes are on the crystal's structure and ground state.", "The gap in r²SCAN+rVV10 is typically 20 to 30% too narrow, by our tests.", "With spin–orbit coupling a gap in r²SCAN+rVV10 is usually too narrow, so it needn't be nearer the real one than the gap without."], "caution": "Some of these results are doubtful; see the notes after them.", "values": {"lines_allowed_by_symmetry": 6, "strongest_line_cm-1": 211, "strongest_line_percent_of_area": 51, "strongest_line_efficiency_1e-9_per_cm_per_sr": 30, "total_efficiency_1e-9_per_cm_per_sr": 60, "lines": [{"frequency_cm-1": 101, "symmetry": "E", "area_percent_of_strongest": 2, "kinetic_energy_and_motion": "Te 52%, Se 33%"}, {"frequency_cm-1": 117, "symmetry": "E", "area_percent_of_strongest": 36, "kinetic_energy_and_motion": "Sr 56%, Se 28%, Ca 16%; stretches Sr–Se"}, {"frequency_cm-1": 132, "symmetry": "A1", "area_percent_of_strongest": 48, "kinetic_energy_and_motion": "Te 59%, Se 29%"}, {"frequency_cm-1": 142, "symmetry": "A1", "area_percent_of_strongest": 5, "kinetic_energy_and_motion": "Sr 47%, Se 47%; stretches Sr–Se"}, {"frequency_cm-1": 159, "symmetry": "E", "area_percent_of_strongest": 6, "kinetic_energy_and_motion": "Ca 72%, Se 16%; stretches Ca–Se"}, {"frequency_cm-1": 211, "symmetry": "A1", "area_percent_of_strongest": 100, "kinetic_energy_and_motion": "Ca 83%, Sr 15%; stretches Ca–Se"}], "optical_modes_by_where_symmetry_allows_them": {"Raman and infrared": "3A1 + 3E"}, "mean_electronic_permittivity": 5.35}, "structure": {"cell": {"a": 4.442, "c": 21.86}, "sites": [["Sr", "3a", 0, 0, 0], ["Ca", "3a", 0, 0, 0.4895], ["Te", "3a", 0, 0, 0.2401], ["Se", "3a", 0, 0, 0.7486]], "relaxed_in": "r²SCAN+rVV10", "starting_structure": "a calculated one from the Alexandria database"}, "ground_state": {"method": "r²SCAN+rVV10", "program": "dft", "energy_above_hull_meV_per_atom": 42, "magnetic_order": "none"}, "notes_on_the_results": {"notes": ["In the vibration at 211 cm⁻¹, with the largest move of an atom taken as 0.1 Å, the first-order changes of length include +0.06 Å for Ca–Se (3.04 Å long) and −0.06 Å for Ca–Te (3.15 Å long).", "With a least direct gap of only 2.80 eV in r²SCAN+rVV10, the Raman strengths are rough, and in our test a gap of 1.2 eV gave ZnO the wrong strongest line. They grow fast as a gap narrows, so any error in the gap shows in them, and a laser of 2.33 eV that is near the real gap, or above it, gives other strengths, by resonance.", "Polar modes are given at their transverse frequencies, with only the Raman area that is scattered within about 15 cm⁻¹ of those. Their longitudinal and oblique waves scatter at other frequencies, up to 235 cm⁻¹, and are left out of the lines, the total and the shares."]}, "run_times": {"this_property": ["r²SCAN+rVV10 finite-difference Γ-point phonons with their ground state (4 atoms, 108 k-points): 28 s on 16 vCPUs (Intel Xeon).", "r²SCAN DFPT permittivity and Born charges with their ground state (4 atoms, 108 k-points, further k-points of its own for the field's response): 37 s on 4 vCPUs (AMD EPYC).", "r²SCAN DFPT Raman tensors and χ⁽²⁾ with their ground state (4 atoms, 5×5×5 k-mesh, 8×8×8 k-mesh for the density and further k-points of its own for the field's response): 90 s on 16 vCPUs (Intel Xeon).", "Together these used 34 vCPU-minutes."]}}